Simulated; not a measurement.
{"formula": "YB", "space_group": "R-3m", "property": "one free layer's structure and bands, and the energy to peel it off the crystal", "method": {"name": "r²SCAN+rVV10", "program": "dft", "known_error": "In our tests its exfoliation energies lay within the wide scatter of measurements for three crystals and 35% under the one measurement for a fourth, and of gapless layers only graphene has been compared, whose work function it put 0.3 eV too low."}, "notes": ["The layer's values leave out spin–orbit coupling.", "The layer was relaxed with about 14 Å of vacuum between its images, keeping its symmetry, and wasn't tested for distortions or unstable vibrations. Its cell is converged to about 0.3% by its stress, with any steps made between relaxations in fixed cells.", "The space group and the ground state are the bulk crystal's, as are the sizes of the errors in the later notes, though their warnings about the method hold for the layer too."], "caution": "Some of these results are doubtful; see the notes after them.", "values": {"exfoliation_energy_meV_per_Å2": 127.7, "exfoliation_energy_meV_per_atom": 308, "layer_band_gap_eV": 0.0, "layer_states_at_fermi_level_per_eV_per_atom": 0.78, "layer_work_function_eV": 3.86, "layer_magnetic_order": "none", "layer_thickness_between_outermost_nuclei_Å": 3.78, "layer_strain_when_freed_percent": -1.5, "layer_spacing_in_the_crystal_Å": 7.07, "shortest_contact_between_layers_Å": 3.84}, "structure": {"free_layer": {"layer_group_in_its_standard_setting": "p6/mmm", "cell": {"a": 3.29, "b": 3.29, "gamma": 120.0}, "columns": ["element", "x", "y", "height_Å"], "atoms": [["Y", 0.0, 0.0, -1.888], ["Y", 0.0, 0.0, 1.888], ["B", 0.3333, 0.6667, 0.0], ["B", 0.6667, 0.3333, 0.0]], "relaxed_in": "r²SCAN+rVV10"}, "bulk_crystal": {"cell": {"a": 3.34, "c": 21.196}, "sites": [["Y", "6c", 0, 0, 0.0882], ["B", "6c", 0, 0, 0.3327]], "relaxed_in": "r²SCAN+rVV10", "starting_structure": "a calculated one, made by putting other elements into a structure from the Materials Project or the Crystallography Open Database and relaxing it with the learned potential PET-OMat"}}, "ground_state": {"method": "r²SCAN+rVV10", "program": "dft", "energy_above_hull_meV_per_atom": 60, "magnetic_order": "none"}, "notes_on_the_results": {"notes": ["The shortest contact between the crystal's layers is Y–Y, which may be partly a chemical bond, unlike those in the van der Waals crystals of our tests.", "The remaining notes are on the crystal's structure and ground state.", "Another structure of this formula, one from Alexandria in space group Cmcm, lies 31 meV per atom below the crystal."]}, "run_times": {"this_property": ["r²SCAN+rVV10 single point, 5 runs (4 atoms): from 6 s (289 k-points, cell with vacuum) to 23 s (2,890 k-points) on 4 vCPUs (AMD EPYC), summing to 68 s.", "r²SCAN+rVV10 single point (4 atoms, 2,890 k-points): 13 s on 16 vCPUs (AMD EPYC).", "r²SCAN+rVV10 relaxation in a fixed cell, 3 runs (4 atoms, 289 k-points, cell with vacuum, 4 steps): 8 to 10 s each on 4 vCPUs (AMD EPYC), summing to 27 s.", "r²SCAN+rVV10 single point with band energies (4 atoms, 289 k-points, bands at 138 k-points, cell with vacuum): 10 s on 4 vCPUs (AMD EPYC).", "Together these used 10 vCPU-minutes."]}}